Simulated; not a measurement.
{"formula": "Zn2SnF6", "space_group": "P-31m", "property": "relaxed structure and formation energy", "method": {"name": "r²SCAN", "program": "dft", "known_error": "On oxides and halides in our tests, it missed measured formation enthalpies by 0.07 eV per atom and volumes by 1% on average. Its competing phases and elements may have used any of our builds. Put on one zero, their energies agreed within 0.13 meV per atom in nine of ten, but about one magnetic run in fifty ended in another state."}, "notes": ["A learned potential took the relaxation's first steps, and DFT finished it. No distortion of lower symmetry was looked for, except any that an order of spins or orbitals brings, so the crystal may be unstable against one.", "The values with spin–orbit coupling rest on a further run, with no atom moved. All the others leave it out.", "The hull is built from a list of measured and predicted phases of these elements, in the same method. Most of those were relaxed by a learned potential and then loosely by DFT, which in a few left the potential's cell as it was.", "The formation energy is relative to hcp Zn, grey Sn and F₂ molecules.", "Our list of phases has no other structure of this formula, so none was compared.", "The gap of a halide in r²SCAN is typically 25 to 35% too narrow, by our tests."], "structure": {"cell": {"a": 5.332, "c": 5.109}, "sites": [["Zn", "2c", "1/3", "2/3", 0], ["Sn", "1b", 0, 0, 0.5], ["F", "6k", 0.3628, 0, 0.2165]], "relaxed_in": "r²SCAN", "before_relaxation": {"source": "a calculated one from the Alexandria database", "space_group": "P-31m", "cell": {"a": 5.436, "c": 5.148}, "sites": [["Zn", "2c", "1/3", "2/3", 0], ["Sn", "1b", 0, 0, 0.5], ["F", "6k", 0.3608, 0, 0.2177]]}}, "values": {"formation_energy_eV_per_atom": -2.481, "energy_above_hull_meV_per_atom": 48, "cohesive_energy_eV_per_atom": 3.76, "band_gap_eV": 3.52, "gap_is_direct": false, "least_direct_gap_eV": 4.02, "density_g_per_cm3": 4.8, "volume_Å3_per_atom": 13.98, "magnetic_order": "none", "formation_energy_with_spin_orbit_eV_per_atom": -2.476, "band_gap_with_spin_orbit_eV": 3.5, "least_direct_gap_with_spin_orbit_eV": 3.99, "dimensions_of_bonding": 3, "is_polar": false, "nearest_neighbours_Å": {"Zn–F": 2.03, "Sn–F": 2.42}, "neighbours": {"Zn": "6 F at 2.03 Å [ZnF₆ octahedron, angles 81 to 93°]", "Sn": "6 F at 2.42 Å [SnF₆ octahedron]", "F": "2 Zn at 2.03 Å (99° apart) and 1 Sn at 2.42 Å"}, "shortest_distances_of_other_pairs_Å": {"Zn–Zn": 3.08}, "lowest_mixture_of_other_formulas": [{"formula": "ZnF2", "space_group": "P4_2/mnm", "share_of_atoms": 0.667, "formation_energy_eV_per_atom": -2.591, "structure_is_from": "the Materials Project"}, {"formula": "SnF2", "space_group": "Pbcn", "share_of_atoms": 0.333, "formation_energy_eV_per_atom": -2.406, "structure_is_from": "our own calculations"}], "energy_above_that_mixture_meV_per_atom": 48}, "notes_on_the_results": {"notes": ["Through its 6 F, Zn shares edges with 3 Zn, and corners with 6 Sn. Through its 6 F, Sn shares corners with 12 Zn.", "The SnF₂ in the mixture lies 4 meV per atom below a measured form, which is in space group C2/c (COD 1523455).", "The relaxed crystal is itself among the listed phases, one from Alexandria.", "No moments survive from a start with parallel spins.", "The band gap is indirect, from a point near k = (0.66, −0.33, 0.23) to A. The least direct gap lies at A. Here k is in the reciprocal axes of the conventional cell."]}, "run_times": {"relaxation_and_ground_state": ["The learned potential PET-MAD, first guess at the structure, which DFT may not use (9 atoms): 10 s on 4 vCPUs (Intel Xeon).", "r²SCAN single point, 2 runs (9 atoms): 6 s (81 k-points, spin-polarised) and 7 s (4×4×4 k-mesh) on 4 vCPUs (AMD EPYC).", "r²SCAN relaxation (9 atoms, 81 k-points, 6 steps): 9 s on 4 vCPUs (AMD EPYC).", "r²SCAN relaxation (9 atoms, 392 k-points, 2 steps): 5 s on 16 vCPUs (AMD EPYC).", "r²SCAN single point with band energies, 3 runs (9 atoms, 81 k-points): from 6 s (bands at 15 k-points) to 10 s (bands at 66 k-points) on 4 vCPUs (AMD EPYC), summing to 22 s.", "r²SCAN+SOC single point with band energies (9 atoms, 4×4×4 k-mesh, bands at 10 k-points): 10 s on 4 vCPUs (AMD EPYC).", "Together these used 5.6 vCPU-minutes."]}}